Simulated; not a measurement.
{"property": "core-level binding energies and their shifts (XPS)", "surface": "bare MgO(100)", "species": "MoF6 (molybdenum hexafluoride), adsorbed whole. Its Mo is bonded to 1 O of the surface; 4 of its F are each bonded to 1 Mg of the surface. Within the slab 1 Mg–O bond opened.", "structure_from": "r²SCAN+rVV10 in our DFT code relaxed it, after a search with a learned potential. It's the lowest structure found in which the adsorbate stays whole, and its reactions, which may lead lower, weren't searched for. In that functional it lies at -2.39 eV from the clean slab and the free adsorbate.", "series": ["Core levels after adsorption of compounds of Mo on bare MgO(100), changing the ligands", "Core levels after adsorption of the compounds MF6 on bare MgO(100), changing the central atom M", "Core levels after adsorption of MoF6 on bare oxides, changing the oxide"], "slab": "The slab was cut from the bulk crystal, with 3 planes, of which the lowest is held. Its back is bare and relaxed. Here its cell has 48 Mg, 48 O, Mo and 6 F in all, on 1.41 nm², which makes 0.71 of the added species per nm².", "definition": "A binding energy is the energy that takes one electron out of that atom's core shell, with the other electrons relaxed and the nuclei held, as in the main line of an X-ray photoelectron spectrum (XPS). It counts from the clean face's vacuum level, with the substrate's own lines held where they are on the clean face, as spectra are aligned in practice. A measured spectrum counts from the sample's Fermi level, and so lies several eV lower, so it's the distances between the lines here, the substrate's included, that compare with one. A shift is this line less the other, so that a positive one is a higher binding energy. Its initial-state part is the change in the depth of the shell's Kohn–Sham level without a hole, and its final-state part is the rest, which is negative where the hole is better screened. Satellites, multiplets and vibrations are left out.", "method": "Plane-wave PAW DFT in VASP 6.6.1, in r²SCAN, HSE06 and PBEsol, all on that one structure, with a cutoff of 450 eV, real-space projectors, Gaussian smearing of 0.05 eV, the Γ point, and the Coulomb kernel cut off across the vacuum. The PAW files are Mg_GW, O, Mo_sv and F. Each energy is the difference of two self-consistent total energies, with and without the hole (ΔSCF). The hole is spherical and has no spin, and the rest of the core is frozen. The runs have no spin. The electron leaves the slab. Our own classical correction turns the thin slab, with a hole in every cell, into a thick solid with one hole. It treats the hole as a charge in a layered dielectric (after Komsa and Pasquarello, Phys. Rev. Lett. 110, 095505, 2013), whose permittivity is the slab's own answer to a field in r²SCAN. With a hole the bands' fillings are held, with few or no empty bands, so VASP's warnings of too few bands and of their order are expected. The energy is minimised until a step gains under 3 meV, or for at most 16 steps (twice, if those still gain over 30), in PBEsol from the ground state's orbitals, and then in each other functional from the last one's. That aims at the state which grows out of the ground state, though where the hole pulls an empty level down, electrons can drift into it. Charges are Bader's, from critic2, and count the hole's own. They're only a rough guide to a shift, since a hole makes its atom's basin swell, and the border between two atoms of one element moves easily. So a species' gain of Bader electrons overstates what the hole draws from the slab, most of all where its atom is bonded to the surface. A bond here is a distance within about 0.4 Å of the sum of two covalent radii.", "scale": "", "known_errors": "Our lab check was on OH, water and small molecules on oxides, half of them on TiO₂. r²SCAN missed 14 measured shifts between two lines of one element in one sample by 0.30 eV on average, or 11% of their mean size (HSE06 by 0.31 eV and PBEsol by 0.29 eV), and by 1.1 at most, and had the right sign in 14 of the 14 of 0.2 eV or more. It missed 4 distances between lines of unlike elements by 0.34 eV on average, or 0.16% (HSE06 by 0.26 eV and PBEsol by 0.53 eV), and by 0.5 at most. That met our own marks. It had no case like this one, with such a species on this sort of substrate, so these values' errors may be larger. A transition metal's own line in a compound is less sure: r²SCAN missed 6 measured shifts of Ti, Cr, Fe and Co between gases by 0.45 eV on average, or 18% (HSE06 by 0.30 eV). The scale of Mo and Mg is set in a metallic crystal, and carries over to other materials less well. On such scales r²SCAN's binding energies of gases were off from measurements by -0.1 to +0.1 eV for Sn, -1.2 to -0.3 eV for Ti, -1.1 to -0.3 eV for Cr, +0.3 to +0.4 eV for Fe and +0.2 to +0.9 eV for Co (at most 0.3%), and no other element was tested. A distance between such a line and another element's has that error too, and shifts between like compounds should be surer. On the molecules by which we chose the PAW files, r²SCAN's shifts differed on average from those of all-electron PySCF, whose whole core relaxes, by 0.17 eV for Mo (3%; 4 molecules; 0.04 eV in the final-state part alone), 0.03 eV for F (3%; 8 molecules; 0.01 eV in the final-state part alone), 0.29 eV for Mg (12%; 4 molecules; 0.07 eV in the final-state part alone) and 0.03 eV for O (2%; 8 molecules; 0.05 eV in the final-state part alone). In tests on a few insulators and semiconductors, a line moved by 0.03 eV on average and 0.16 at most with the holes twice as far apart, at the same coverage (21 holes, in PBEsol); by 0.03 eV on average and 0.10 at most with a thicker slab (9 holes, in PBEsol); by 0.01 eV on average and 0.08 at most with a finer k-mesh (15 holes, in PBEsol); by 0.03 eV on average and 0.13 at most with a cutoff of 600 eV and exact projectors (9 holes, in r²SCAN). Between our thin slabs of one compound, the distance of the substrate's own lines from each other varies by up to about 0.4 eV (0.7 in SrTiO₃). No shift of a surface species from a free molecule was checked against measurements, and such a one also has the error of the face's vacuum level. The lines are for this coverage, and include the field of the species in the other cells. In three PBEsol tests outside metals, a quarter of the coverage moved a line by 0.14 to 0.37 eV, or 14 to 27% of the species' change to the vacuum level. A line also depends on its structure: bonds 0.02 Å shorter moved one molecule's Hf 4f by 0.22 eV.", "substrate": {"about": "Its own lines are of a hole on one atom near the clean slab's middle, which is only 2 Å under its outermost atoms, moved by their initial-state shifts to the mean of that element's atoms there.", "binding_energy_eV": {"Mg 2p3/2": {"r²SCAN": 53.14, "HSE06": 53.14, "PBEsol": 53.01}, "O 1s": {"r²SCAN": 533.87, "HSE06": 533.69, "PBEsol": 534.04}}, "electronic_permittivity_in_the_slab's_middle_in_r²SCAN": 3.2, "change_of_the_vacuum_level_from_the_clean_face's_in_r²SCAN_eV": 1.02}, "lines": [{"line": "Mo 3d5/2", "atom": "Mo1", "which_is": "Mo in MoF6, bonded to 6 F, and to O of the surface", "atoms_like_it_with_itself": 1, "bond_lengths_ang": {"F": [1.85, 1.85, 1.94, 1.94, 1.94, 1.94], "surface O": [1.92]}, "height_over_the_clean_face's_outermost_heavy_atom_ang": 2.4, "binding_energy_eV": {"r²SCAN": null, "HSE06": null, "PBEsol": null}}, {"line": "F 1s", "atom": "F2", "which_is": "F in MoF6, bonded to Mo, and to Mg of the surface", "atoms_like_it_with_itself": 4, "bond_lengths_ang": {"Mo": [1.94], "surface Mg": [2.04]}, "height_over_the_clean_face's_outermost_heavy_atom_ang": 2.1, "rerun": "So r²SCAN and HSE06 were run again from r²SCAN's own ground state, which stops sooner, with less of that transfer, and those are the values here. Where a transfer is real, the first value may be the better one. PBEsol's correction for the images takes the new dipole too. At first r²SCAN gave 689.79 eV.", "doubt": "Its energy was slow to settle, probably as electrons drifted into a level that the hole pulls down. So every functional's value may include some or all of that transfer, and a measured line may be split, or lie higher. ", "binding_energy_eV": {"r²SCAN": 689.93, "HSE06": 690.03, "PBEsol": 689.87}, "shifts": [{"from": "free MoF6's F bonded to Mo", "eV": {"r²SCAN": -3.21, "HSE06": -3.18, "PBEsol": -3.23}, "initial-state_part_in_r²SCAN_eV": -2.1, "final-state_part_in_r²SCAN_eV": -1.11}], "in_r²SCAN": {"bader_charge_without_and_with_the_hole_e": [-0.66, 0.0], "species'_gain_of_bader_electrons_with_the_hole": 0.34, "correction_for_the_hole's_images_already_included_eV": 2.05}}, {"line": "F 1s", "atom": "F3", "which_is": "F in MoF6, bonded to Mo", "atoms_like_it_with_itself": 2, "bond_lengths_ang": {"Mo": [1.85]}, "height_over_the_clean_face's_outermost_heavy_atom_ang": 3.9, "rerun": "So r²SCAN and HSE06 were run again from r²SCAN's own ground state, which stops sooner, with less of that transfer, and those are the values here. Where a transfer is real, the first value may be the better one. PBEsol's correction for the images takes the new dipole too. At first r²SCAN gave 689.01 eV.", "doubt": "Its energy was slow to settle, probably as electrons drifted into a level that the hole pulls down. So every functional's value may include some or all of that transfer, and a measured line may be split, or lie higher. ", "binding_energy_eV": {"r²SCAN": 689.2, "HSE06": 689.42, "PBEsol": 689.15}, "shifts": [{"from": "free MoF6's F bonded to Mo", "eV": {"r²SCAN": -3.94, "HSE06": -3.79, "PBEsol": -3.94}, "initial-state_part_in_r²SCAN_eV": -2.22, "final-state_part_in_r²SCAN_eV": -1.72}], "in_r²SCAN": {"bader_charge_without_and_with_the_hole_e": [-0.53, 0.05], "species'_gain_of_bader_electrons_with_the_hole": 0.54, "correction_for_the_hole's_images_already_included_eV": 2.16}}, {"line": "Mg 2p3/2", "atom": "Mg4", "which_is": "surface Mg bonded to 5 O, and to F of the species", "atoms_like_it_with_itself": 4, "bond_lengths_ang": {"O": [2.01, 2.11, 2.11, 2.14, 2.28], "species F": [2.04]}, "height_over_the_clean_face's_outermost_heavy_atom_ang": 0.1, "binding_energy_eV": {"r²SCAN": 53.89, "HSE06": 53.98, "PBEsol": 53.74}, "shifts": [{"from": "the substrate's own line", "eV": {"r²SCAN": 0.75, "HSE06": 0.84, "PBEsol": 0.73}, "initial-state_part_in_r²SCAN_eV": 0.55, "final-state_part_in_r²SCAN_eV": 0.2}], "in_r²SCAN": {"bader_charge_without_and_with_the_hole_e": [1.68, 2.3], "correction_for_the_hole's_images_already_included_eV": 1.92}}, {"line": "O 1s", "atom": "O5", "which_is": "surface O bonded to 4 Mg, and to Mo of the species", "atoms_like_it_with_itself": 1, "bond_lengths_ang": {"Mg": [2.28, 2.28, 2.28, 2.28], "species Mo": [1.92]}, "height_over_the_clean_face's_outermost_heavy_atom_ang": 0.5, "rerun": "So r²SCAN and HSE06 were run again from r²SCAN's own ground state, which stops sooner, with less of that transfer, and those are the values here. Where a transfer is real, the first value may be the better one. PBEsol's correction for the images takes the new dipole too. At first r²SCAN gave 535.25 eV.", "doubt": "Its energy was slow to settle, probably as electrons drifted into a level that the hole pulls down. So every functional's value may include some or all of that transfer, and a measured line may be split, or lie higher. ", "binding_energy_eV": {"r²SCAN": 535.4, "HSE06": 535.5, "PBEsol": 535.44}, "shifts": [{"from": "the substrate's own line", "eV": {"r²SCAN": 1.53, "HSE06": 1.8, "PBEsol": 1.4}, "initial-state_part_in_r²SCAN_eV": 2.29, "final-state_part_in_r²SCAN_eV": -0.76}], "in_r²SCAN": {"bader_charge_without_and_with_the_hole_e": [-1.29, -0.83], "correction_for_the_hole's_images_already_included_eV": 1.99}}], "agreement_of_the_functionals": {"shifts_whose_sign_they_agree_on": 4, "shifts_whose_sign_they_disagree_on": 0, "their_mean_span": "0.18 eV, or 7% of the shifts' mean size"}, "clean_face's_top_atoms'_binding_energies_in_r²SCAN_eV": ["O bonded to 5 Mg, 0.0 Å deep: 533.71", "Mg bonded to 5 O, 0.0 Å deep: 53.87"], "structure": {"about": "In Å, with z along the outward normal. The atoms with lines are numbered, and the rest of the species and the slab's nearest atoms follow.", "cell_ang": [[11.866, 0.0, 0.0], [0.0, 11.866, 0.0], [0.0, 0.0, 19.0]], "atoms": ["Mo1 0.00 0.00 0.00", "F2 1.43 1.25 -0.36", "F3 0.00 -1.16 1.44", "Mg4 1.58 -1.58 -2.37", "O5 0.00 0.00 -1.92", "F -1.44 -1.25 -0.37", "F 0.00 1.16 1.45", "F 1.44 -1.25 -0.37", "F -1.43 1.25 -0.36", "O 3.00 -3.00 -2.46", "Mg -1.58 -1.58 -2.37", "Mg -1.58 1.58 -2.37", "Mg 1.58 1.58 -2.37", "O 0.00 -2.97 -2.45", "O 2.98 0.00 -2.48", "O 1.46 -1.46 -4.51", "Mg 0.00 0.00 -4.64", "Mg 1.48 -4.46 -2.47", "Mg 4.47 -1.49 -2.48", "O -2.98 0.00 -2.48", "Mg 2.97 -2.97 -4.55", "Mg 0.00 -2.96 -4.53", "Mg 2.96 0.00 -4.53", "O 0.00 2.97 -2.45", "O 3.00 3.00 -2.46", "O -3.00 3.00 -2.46", "O -3.00 -3.00 -2.45", "O -1.46 -1.46 -4.51", "O -1.46 1.46 -4.51", "O 1.46 1.46 -4.51"]}, "run_times": ["the ground state of a slab in VASP, in PBEsol and then r²SCAN and then HSE06, with its answer to a field (103 atoms): 1,024 s on 16 vCPUs (AMD EPYC).", "a core hole of a slab in VASP, in PBEsol and then r²SCAN and then HSE06, 5 runs (103 atoms): 487 to 800 s each on 16 vCPUs (AMD EPYC, Intel Xeon).", "a core hole of a slab in VASP, in r²SCAN and then HSE06, 3 runs (103 atoms): 523 to 674 s each on 16 vCPUs (AMD EPYC, Intel Xeon)."]}